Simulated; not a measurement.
{"formula": "NbPtAuZn", "space_group": "P4mm", "property": "Bader charges", "method": {"name": "r²SCAN, with Bader's analysis of the density", "program": "our DFT code", "known_error": "In our tests on over 100 crystals, our DFT code's and VASP's mean charges of an element differed by 0.01 e in the median, and by about 0.3 e at most, in perchlorates, where our DFT code's match a calculation with all the electrons."}, "notes": ["A Bader charge is not an oxidation state: in a salt it's usually smaller, and in an alloy it also counts how the atoms share the space.", "Our own script averages the atoms' charges, and gives any maximum of the density on a bond between two like atoms of a non-metal or metalloid to those atoms.", "Electrons between the atoms, as in an electride, count as an atom's unless the density has a maximum there.", "The values leave out spin–orbit coupling."], "structure": {"cell": {"a": 2.878, "c": 7.645}, "sites": [["Nb", "1a", 0, 0, 0], ["Pt", "1b", 0.5, 0.5, 0.254], ["Au", "1b", 0.5, 0.5, 0.7258], ["Zn", "1a", 0, 0, 0.4808]], "relaxed_in": "r²SCAN", "starting_structure": "a calculated one from the Alexandria database"}, "values": {"mean_charges_e": {"Nb": 1.14, "Pt": -0.94, "Au": -0.75, "Zn": 0.55}, "mean_basin_volumes_Å3": {"Nb": 13.8, "Pt": 18.9, "Au": 19.6, "Zn": 11.1}}, "ground_state": {"method": "r²SCAN", "program": "our DFT code", "energy_above_hull_meV_per_atom": 31, "magnetic_order": "none"}, "run_times": {"this_property": ["Our DFT code, r²SCAN single point with Bader charges (4 atoms, 3,072 k-points): 26 s on 4 vCPUs (AMD EPYC)."]}}